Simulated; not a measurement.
{"formula": "Hf2ZrAlN", "space_group": "Cmcm", "property": "electric field gradients and quadrupole couplings", "method": {"name": "r²SCAN", "program": "dft", "known_error": "In our tests on 74 crystals, 83 quadrupole couplings of various elements lay typically 10% from the measured ones, and within 25% four times in five, though small ones can be far off."}, "notes": ["The gradients are for atoms at rest. Vzz is the tensor's principal value of largest size. A coupling is the size of eQVzz/h, for the isotope's tabulated quadrupole moment Q (Stone, IAEA, INDC(NDS)-0833, 2021).", "Spin–orbit coupling is left out, which can move the gradients at and beside Hf. In our tests it moved some heavy elements' by next to nothing, and Bi's in Bi₂Se₃ by over half."], "caution": "Some of these results are doubtful; see the notes after them.", "values": {"sites": {"Hf": {"Vzz_1e21_V_per_m2": 14.3, "asymmetry": 0.3, "isotope": "177Hf", "quadrupole_coupling_size_MHz": 1162, "highest_NQR_line_MHz": 247}, "Zr": {"Vzz_1e21_V_per_m2": 13.0, "asymmetry": 0.29, "isotope": "91Zr", "quadrupole_coupling_size_MHz": 55.4, "highest_NQR_line_MHz": 16.3}, "Al": {"Vzz_1e21_V_per_m2": 2.74, "asymmetry": 0.5, "Vzz_axis": "along a", "isotope": "27Al", "quadrupole_coupling_size_MHz": 9.72, "highest_NQR_line_MHz": 2.79}, "N": {"Vzz_1e21_V_per_m2": -0.65, "asymmetry": 0.57, "isotope": "14N", "quadrupole_coupling_size_MHz": 0.32, "highest_NQR_line_MHz": 0.286}}}, "structure": {"cell": {"a": 3.324, "b": 11.343, "c": 8.96}, "sites": [["Hf", "8f", 0, 0.3716, 0.0405], ["Zr", "4c", 0, 0.0437, 0.25], ["Al", "4c", 0, 0.7491, 0.25], ["N", "4a", 0, 0, 0]], "relaxed_in": "r²SCAN", "starting_structure": "a calculated one, made by putting other elements into a structure from the Materials Project or the Crystallography Open Database and relaxing it with the learned potential PET-OMat"}, "ground_state": {"method": "r²SCAN", "program": "dft", "energy_above_hull_meV_per_atom": 1, "magnetic_order": "none"}, "notes_on_the_results": {"notes": ["By Löwdin's projections, Al's p orbital along the axis of Vzz holds 0.73 electrons, and the two across it 0.93 each on average. These counts move charge from anions to cations, so they compare only between sites with like neighbours, and to about 0.03 electron. In our tests an imbalance of under 0.2 electron followed the gradient poorly.", "At Hf, Zr and N, a coarser mesh of k-points may change the gradient by up to a quarter, or by 0.04 × 10²¹ V/m² where it is small."]}, "run_times": {"this_property": ["r²SCAN single point with electric field gradients, 2 runs (10 atoms): 19 s (1,176 k-points) and 35 s (2,520 k-points) on 16 vCPUs (AMD EPYC).", "r²SCAN single point (10 atoms, 576 k-points): 45 s on 4 vCPUs (AMD EPYC).", "Together these used 17 vCPU-minutes."]}}